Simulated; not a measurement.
{"formula": "La3Cu4Ga4", "space_group": "Immm", "property": "optical response and colour of a metal", "method": {"name": "r²SCAN", "program": "dft", "known_error": "In our tests on 21 metals, its reflectance near 633 nm missed the measured one by 4 percentage points in the median, but by 19 to 28 in copper, TiN and AuAl₂, and in an earlier test by 38 in VN."}, "notes": ["The spectrum is that of independent particles, without local fields or spin–orbit coupling. The free electrons' damping isn't calculated, but taken as 0.1 eV. The transitions between bands are smeared by 0.1 eV, and their lifetimes, which would smooth peaks and dips, are left out.", "A reflectance is a flat surface's at normal incidence, and the colour is that of its mirror reflection in daylight. They and ε are means over polarisations. The film is free-standing and has that mean ε, and the sunlight is AM1.5G. The sphere is far smaller than the wavelength, and a value for a range is a mean over photon energy.", "r²SCAN puts the filled d bands of Cu too high, so any transitions from them begin too low, in a true metal by some tenths of an eV. r²SCAN misplaces the f levels of La, so the transitions from or to them are unreliable.", "The lowest plasmon is taken as the first energy at which ε₁ rises through zero with an ε₂ under 2, or under 5 if that zero is sharp. The strongest peak of energy loss can lie far higher. Over 8 eV ε₁ often grazes zero, so the plasmon can be many eV wide, and another zero could have counted. Its energy hasn't been tested against measurement."], "caution": "The crystal's structure or ground state is in some doubt; see the notes after the results.", "structure": {"cell": {"a": 4.17, "b": 4.248, "c": 25.59}, "sites": [["La", "2a", 0, 0, 0], ["La", "4j", 0.5, 0, 0.3494], ["Cu", "4i", 0, 0, 0.4511], ["Cu", "4j", 0.5, 0, 0.1967], ["Ga", "4i", 0, 0, 0.2502], ["Ga", "4j", 0.5, 0, 0.0994]], "relaxed_in": "r²SCAN", "starting_structure": "a calculated one from the Alexandria database"}, "values": {"unscreened_plasma_energy_of_free_electrons_eV": 3.9, "least_unscreened_plasma_energy_over_polarisations_eV": 2.96, "polarisation_of_plasmon_and_onset": "along a", "lowest_plasmon_eV": 12.88, "interband_onset_eV": null, "reflectance_percent": {"450 nm": 46, "550 nm": 50, "633 nm": 56, "650 nm": 59}, "permittivity_at_633_nm": {"ε1": -6.0, "ε2": 11}, "interband_ε2": {"0.5 eV": 81, "0.75 eV": 55, "1 eV": 39, "1.25 eV": 25, "1.5 eV": 18, "2 eV": 11, "3 eV": 8.7, "5 eV": 7.8}, "plasmonic_quality_−ε1/ε2_at_633_nm": 0.54, "colour_CIELAB": {"L*": 77, "a*": 1, "b*": 5, "C*": 5}, "sunlight_absorbed_by_an_opaque_piece_percent": 37, "daylight_through_a_10_nm_film_percent": 37, "width_of_hyperbolic_range_eV": 0.0, "absorption_of_a_small_sphere_in_water_um2_per_um3": {"400 to 700 nm": 25, "700 to 1350 nm": 5.5}, "mean_interband_ε2_from_800_to_2500_nm": 40}, "ground_state": {"method": "r²SCAN", "program": "dft", "energy_above_hull_meV_per_atom": 50, "magnetic_order": "none"}, "notes_on_the_results": {"notes": ["The free electrons' plasma energy is 3.90 eV (4.3 along a, 4.3 along b and 3.0 along c). The plasmon is given for light polarised along a, where the crystal conducts best. That polarisation's ε₁ first rises through zero at 3.18 eV, but with an ε₂ of 8.4 that is too damped to count as a plasmon. The lowest zero that is sharp, or has little loss, is the plasmon at 12.88 eV.", "For light polarised along a, the ε₂ of the transitions between bands is already over 1 at 0.3 eV, the lowest energy that is looked at, so no onset is given. A clear window, in which it stays under 1 just above the plasmon, is looked for only where the plasmon lies under 5 eV.", "At 633 nm, by axis, ε is −5.2 + 13i along a, −10 + 12i along b and −2.5 + 7.9i along c. Depending on the polarisation, it reflects 56% along a, 67% along b and 46% along c, a contrast of 21 points.", "The absorption of a small sphere of it in water has no strong, clear peak between 0.5 and 5 eV, but rises to 60 μm² per μm³ by 5 eV. The sphere's plasmon needs ε₁ near −3.5 and a small ε₂.", "From 3.71 eV to 4.66 eV, ε₁ is negative for one polarisation and positive for another, and that is the widest of several such stretches. But to count as hyperbolic it has to be larger in size than ε₂ in both, and no such range is 0.05 eV wide. Within that stretch it comes nearest at 4.48 eV, where ε is −1.0 + 8.0i along a, −0.95 + 7.9i along b and 1.2 + 9.1i along c.", "The remaining notes are on the crystal's structure and ground state.", "Another structure of this formula, one from Alexandria in space group Immm too but with its atoms arranged differently, lies 15 meV per atom below the crystal."]}, "run_times": {"this_property": ["r²SCAN single point with independent-particle optics (11 atoms, 256 k-points, 128-point k-mesh for the optics, 185 bands, k·p interpolation between the k-points): 91 s on 4 vCPUs (AMD EPYC)."]}}